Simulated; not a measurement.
{"formula": "Nb2GaC", "space_group": "R3m", "property": "surface energy and work function", "of": {"face": "(0 0 0 1)", "terminations": ["Ga, with Nb at 2.21 Å and C at 3.45 Å beneath it as cut", "Nb, with C at 1.24 Å beneath it as cut"]}, "method": {"name": "r²SCAN on a slab", "program": "dft", "known_error": "In our r²SCAN tests, work functions were 0.2 eV too low on average and up to 0.7 (37 faces of 16 crystals), and five elements' mean surface energies within 21% of measurement; compounds' are untested."}, "notes": ["The surface stress is rough: in our test on one face of a metal, it went from 0.8 to 1.9 N/m with the mesh and the thickness.", "The cut breaks 35.7 Nb–Ga (2.82 Å) bonds per nm², for the two new faces together.", "The slab's two sides differ, so its energy and stress are their means, and any pair of numbers is in the order of the terminations.", "The slab is bare and stoichiometric. A learned potential (PET-OMat) chose its cut and starting positions, from which r²SCAN relaxed it, with its middle held. A reconstruction may have been missed, and no other thickness was tried."], "caution": "Some of these results are doubtful; see the notes after them.", "values": {"mean_surface_energy_J_per_m2": 2.48, "work_function_eV": [4.31, 4.77], "mean_tensile_surface_stress_averaged_over_directions_N_per_m": 0.9, "outer_atoms_move_out_from_slab_middle_A": [{"Ga": -0.04}, {"Nb": -0.04}]}, "structure": {"cell": {"a": 3.115, "c": 20.582}, "sites": [["Nb", "3a", 0, 0, 0], ["Nb", "3a", 0, 0, 0.2129], ["Ga", "3a", 0, 0, 0.4389], ["C", "3a", 0, 0, 0.6066]], "relaxed_in": "r²SCAN", "starting_structure": "a calculated one from the Alexandria database", "slab": {"atoms": 16, "thickness_A": 13.7, "surface_cell": {"a": 3.12, "b": 5.4, "gamma": 90.0}}}, "ground_state": {"method": "r²SCAN", "program": "dft", "energy_above_hull_meV_per_atom": 0, "magnetic_order": "none"}, "notes_on_the_results": {"notes": ["Relaxing forms new Ga–Ga bonds of 3.12 Å.", "It moves Ga atoms by up to 1.8 Å, so the values are of a face that has rearranged, and may no longer end as it was cut.", "Another cut of this face gives 2.44 J/m², as the mean of its two sides."]}, "run_times": {"this_property": ["The learned potential PET-OMat, first guess at the structure, which DFT may not use (4 atoms): 12 s on 4 vCPUs (Intel Xeon).", "The learned potential PET-OMat, screening and relaxations of candidate slabs, 3 runs (at most 112 atoms): from 30 s (1 face) to 1.9 min (13 faces) on 16 vCPUs (Intel Xeon), summing to 2.9 min.", "r²SCAN relaxation in a fixed cell, 3 runs (cell with vacuum): from 36 s (16 atoms, 84 k-points, 10 steps) to 96 s (24 atoms, 72 k-points, 5 steps) on 16 vCPUs, summing to 3.2 min.", "r²SCAN relaxation in a fixed cell (8 atoms, 144 k-points, cell with vacuum, 4 steps): 19 s on 4 vCPUs (AMD EPYC).", "r²SCAN single point, 4 runs: from 25 s (16 atoms, 198 k-points, cell with vacuum) to 58 s (24 atoms, 144 k-points, cell with vacuum) on 16 vCPUs (AMD EPYC), summing to 2.8 min.", "r²SCAN single point, 4 runs: from 25 s (8 atoms, 324 k-points, cell with vacuum) to 2.1 min (4 atoms, 3,600 k-points) on 4 vCPUs (AMD EPYC), summing to 5.4 min.", "Together these used 2.7 vCPU-hours.", "These runs were for 4 cuts of its faces together."]}}